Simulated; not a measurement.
{"formula": "AuI", "space_group": "P4_2/ncm", "property": "surface energy and band edges", "of": {"face": "(1 0 0)", "terminations": ["half a plane of Au, with I at 1.06 Å beneath it as cut", "half a plane of Au, with I at 1.06 Å beneath it as cut"]}, "method": {"name": "r²SCAN+rVV10 on a slab, with HSE06 for the band edges that are marked so", "program": "dft", "known_error": "In our tests on ten faces, ionisation energies were on average 0.4 eV off in HSE06 and 0.8 in r²SCAN, and up to 1.1 and 1.7 too low (MgO), and seven faces' affinities 0.3 and 0.4 eV off on average, and up to 0.9 and 1.2; the surface energy is untested."}, "notes": ["Layers, chains or molecules can stay where the learned potential left them, with forces under the limit, so the outer atoms' moves are unsure.", "The cut leaves half of one plane on each side, and a face that ends in a whole plane can have very different values.", "The cut breaks 3.3 Au–I (2.63 Å) bonds per nm², besides 6.7 Au–Au (3.00 Å) contacts, for the two new faces together.", "The slab's two sides end in the same planes, but their atoms may lie differently, so its energy and stress are their means, and any pair of numbers has one for each.", "The slab is bare and stoichiometric. A learned potential (PET-OMat) chose its cut and starting positions, from which r²SCAN+rVV10 relaxed it, with its middle held. A reconstruction may have been missed.", "The remaining notes are on the crystal's structure and ground state.", "In our tests on compounds of Rh, Ir, Pd, Pt or Au with oxygen or a halogen, the gap in r²SCAN+rVV10 was typically 30 to 50% narrower than HSE06's, which may itself be too wide.", "With spin–orbit coupling a gap in r²SCAN+rVV10 is usually too narrow, so it needn't be nearer the real one than the gap without."], "caution": "Some of these results are doubtful; see the notes after them.", "values": {"mean_surface_energy_J_per_m2": 0.3, "ionisation_energy_eV": [5.41, 5.4], "electron_affinity_eV": [3.83, 3.82], "ionisation_energy_hse06_eV": [5.75, 5.73], "electron_affinity_hse06_eV": [3.55, 3.54], "mean_tensile_surface_stress_averaged_over_directions_N_per_m": -0.4, "outer_atoms_move_out_from_slab_middle_A": [{"Au": -0.78}, {"Au": -0.72}]}, "structure": {"origin_choice": 2, "cell": {"a": 4.249, "c": 14.137}, "sites": [["Au", "4c", 0, 0, 0.5], ["I", "4e", 0.25, 0.25, 0.1528]], "relaxed_in": "r²SCAN+rVV10", "starting_structure": "a measured one from the Crystallography Open Database", "slab": {"atoms": 80, "thickness_A": 21.2, "surface_cell": {"a": 8.5, "b": 14.14, "gamma": 90.0}}}, "ground_state": {"method": "r²SCAN+rVV10", "program": "dft", "energy_above_hull_meV_per_atom": 4, "magnetic_order": "none"}, "notes_on_the_results": {"notes": ["Relaxing forms new Au–I bonds of 2.57 Å in place of severed ones.", "It moves Au atoms by up to 2.3 Å, so the values are of a face that has rearranged, and may no longer end as it was cut.", "The values leave out spin–orbit coupling, which takes the crystal's gap from 1.59 to 1.38 eV, and can move both band edges."]}, "run_times": {"this_property": ["The learned potential PET-OMat, first guess at the structure, which DFT may not use (8 atoms): 9 s on 4 vCPUs (AMD EPYC).", "The learned potential PET-OMat, screening and relaxations of candidate slabs, 3 runs (at most 128 atoms): from 80 s (1 face) to 6.7 min (13 faces) on 16 vCPUs (AMD EPYC), summing to 9.6 min.", "r²SCAN+rVV10 relaxation in a fixed cell (8 atoms, 16 k-points, cell with vacuum, 4 steps): 19 s on 4 vCPUs (AMD EPYC).", "r²SCAN+rVV10 relaxation in a fixed cell, 5 runs (cell with vacuum): from 8 s (16 atoms, 16 k-points, 2 steps) to 6.0 min (80 atoms, 4 k-points, 15 steps) on 16 vCPUs (AMD EPYC), summing to 12 min.", "r²SCAN+rVV10 single point, 6 runs: from 6 s (8 atoms, 9 k-points, cell with vacuum) to 24 s (16 atoms, 36 k-points) on 4 vCPUs (AMD EPYC), summing to 89 s.", "r²SCAN+rVV10 single point, 7 runs (cell with vacuum): from 19 s (48 atoms, 2 k-points) to 99 s (80 atoms, 6 k-points) on 16 vCPUs (AMD EPYC), summing to 7.1 min.", "r²SCAN+rVV10 single point with band energies, 3 runs (cell with vacuum): from 13 s (16 atoms, 25 k-points, bands at 23 k-points) to 5.0 min (80 atoms, 6 k-points, bands at 14 k-points) on 16 vCPUs (AMD EPYC), summing to 9.8 min.", "r²SCAN+rVV10 single point with band energies (8 atoms, 36 k-points, bands at 1 k-point): 9 s on 4 vCPUs (AMD EPYC).", "HSE06 single point with band energies (8 atoms, 36 k-points, bands at 5 k-points): 25 s on 16 vCPUs (AMD EPYC).", "HSE06 single point, 3 runs (cell with vacuum): from 13 s (8 atoms, 9 k-points) to 2.2 min (48 atoms, 2 k-points) on 16 vCPUs (AMD EPYC), summing to 4.4 min.", "Together these used 12 vCPU-hours.", "These runs were for 3 cuts of its faces together."]}}